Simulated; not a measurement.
{"formula": "Na3Ho2BiO6", "space_group": "C2/m", "property": "band gap", "method": {"name": "HSE06, without phonons or spin–orbit coupling, but for the values that name the coupling", "program": "Our DFT code (and our DFT code for the ground state's spin–orbit coupling)", "known_error": "In our tests on 56 compounds of Tl, Pb or Bi, HSE06 without spin–orbit coupling missed the measured gap by 0.5 eV on average, and was usually too wide."}, "notes": ["HSE06's band edges were sought on its k-mesh, at points where the ground state's bands lie at or near their edges, and where its own levels pointed to a narrower gap. So a place that symmetry doesn't fix is usually taken from those bands, and is only rough.", "Real 4f levels can lie within the gap, and absorb light below it.", "In our tests on 16 gaps under 4 eV, HSE06 with the coupling was 0.2 eV narrower than measured on average, and it can be 1 eV narrower in an ionic crystal.", "Coordinates of k are in the reciprocal axes of the conventional cell.", "The remaining notes are on the crystal's structure and ground state.", "Ho is calculated as trivalent, with its 4f electrons held in the core, so their moment and levels are left out. Its PAW file is pslibrary's, regenerated with an added f projector that was set by agreement with VASP."], "values": {"band_gap_eV": 4.41, "gap_type": "indirect", "valence_top_at": "near k = (0.25, 0.07, 0.36)", "conduction_bottom_at": "zone-boundary point k = (0, 0, 0.5)", "least_direct_gap_eV": 4.46, "least_direct_gap_at": "near k = (0.19, 0.1, −0.54)", "band_gap_with_spin_orbit_eV": 3.97, "least_direct_gap_with_spin_orbit_eV": 4.0}, "structure": {"cell": {"a": 5.928, "b": 10.269, "c": 5.87, "beta": 109.72}, "sites": [["Na", "2a", 0, 0, 0], ["Na", "4g", 0, 0.3331, 0], ["Ho", "4h", 0, 0.1667, 0.5], ["Bi", "2d", 0, 0.5, 0.5], ["O", "4i", 0.2239, 0, 0.7192], ["O", "8j", 0.2469, 0.3255, 0.7169]], "relaxed_in": "r²SCAN", "starting_structure": "a calculated one from the Alexandria database"}, "ground_state": {"method": "r²SCAN", "program": "Our DFT code, and our DFT code for spin–orbit coupling", "energy_above_hull_meV_per_atom": 29, "band_gap_eV": 3.77, "band_gap_with_spin_orbit_eV": 3.33, "magnetic_order_without_4f_moments": "none"}, "notes_on_the_results": {"notes": ["At their nearest, the two edges' k-points lie 0.28 Å⁻¹ apart.", "The gap with spin–orbit coupling is HSE06's, less the 0.44 eV that the coupling takes from the gap in r²SCAN on this structure. That is only an estimate. The least direct gap with it is estimated in the same way. HSE06 itself wasn't run with the coupling, which the build that ran it can't add with 4f electrons in the core.", "The remaining notes are on the crystal's structure and ground state.", "The earlier builds can't add it with PAW files that hold 4f electrons in the core. The two runs' gaps are 3.32 eV with the coupling and 3.77 eV without it, and the gap that is given adds that change to the ground state's own."]}, "run_times": {"this_property": ["Our DFT code, HSE06 single point with band energies (12 atoms, 36 k-points, bands at 6 k-points): 63 s on 16 vCPUs (Intel Xeon)."]}}